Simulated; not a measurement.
{"formula": "YSb4Te7", "space_group": "P-3m1", "property": "Mössbauer parameters", "of": {"nucleus": "121Sb"}, "method": {"name": "r²SCAN+rVV10", "program": "dft", "known_error": "In our tests its isomer shifts missed 16 measured ones by 0.5 mm/s on average, and its quadrupole couplings missed 83 measured ones of various elements, three of them Sb's, by 10% in the median."}, "notes": ["The parameters are for atoms at rest. Velocities are for the γ ray of 37.13 keV. The coupling is eQVzz, for the ground level's tabulated quadrupole moment Q of −543 mb (Stone, IAEA, INDC(NDS)-0833, 2021). A site's number counts its element's sites in the structure's order.", "The isomer shift is against InSb, from the density at the nucleus by a straight line that is fitted to the measured shifts of 16 sites. In our tests that line put InSb itself at +0.47 mm/s, and not at zero. How well it ranks similar crystals hasn't been tested.", "Spin–orbit coupling is left out, which can move the gradients at and beside Sb and Te. In our tests it moved some heavy elements' by next to nothing, and Bi's in Bi₂Se₃ by over half."], "caution": "Some of these results are doubtful; see the notes after them.", "values": {"sites": {"Sb1": {"isomer_shift_mm_per_s": -5.68, "quadrupole_coupling_mm_per_s": 3.58, "Vzz_1e21_V_per_m2": -8.18, "asymmetry": 0, "Vzz_axis": "along c"}, "Sb2": {"isomer_shift_mm_per_s": -6.04, "quadrupole_coupling_mm_per_s": -0.14}}, "mean_isomer_shift_mm_per_s": -5.86}, "structure": {"cell": {"a": 4.345, "c": 24.103}, "sites": [["Y", "1a", 0, 0, 0], ["Sb", "2d", "1/3", "2/3", 0.1689], ["Sb", "2d", "1/3", "2/3", 0.4203], ["Te", "1b", 0, 0, 0.5], ["Te", "2c", 0, 0, 0.2332], ["Te", "2d", "1/3", "2/3", 0.649], ["Te", "2d", "1/3", "2/3", 0.9255]], "relaxed_in": "r²SCAN+rVV10", "starting_structure": "a calculated one from the Open Quantum Materials Database"}, "ground_state": {"method": "r²SCAN+rVV10", "program": "dft", "energy_above_hull_meV_per_atom": 74, "magnetic_order": "none"}, "notes_on_the_results": {"notes": ["At Sb1, a coarser mesh of k-points changes the quadrupole coupling by 0.27 mm/s.", "At Sb2, a coarser mesh of k-points changes the quadrupole coupling by 0.13 mm/s.", "So its gradient, in 10²¹ V/m², isn't given as a value: Vzz = +0.33 along c and η = 0.", "By Löwdin's projections, Sb1's valence shell holds 1.93 s and 2.81 p electrons, of which the p orbital along the axis of Vzz holds 0.99 electrons, and the two across it 0.91 each on average; Sb2's valence shell holds 1.93 s and 2.78 p electrons, of which the p orbital along the axis of Vzz holds 0.92 electrons, and the two across it 0.93 each on average. These counts move charge from anions to cations, so they compare only between sites with like neighbours, and to about 0.03 electron. In our tests an imbalance of under 0.2 electron followed the gradient poorly. In a few test crystals an s electron was worth about −19 mm/s of shift, and a p electron +1."]}, "run_times": {"this_property": ["r²SCAN+rVV10 single point with electric field gradients, 2 runs (12 atoms): 10 s (288 k-points) and 13 s (576 k-points) on 16 vCPUs (AMD EPYC).", "r²SCAN+rVV10 single point (12 atoms, 288 k-points): 20 s on 16 vCPUs (AMD EPYC).", "Together these used 11 vCPU-minutes."]}}